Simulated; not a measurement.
{"formula": "LaAuSe", "space_group": "P4/nmm", "property": "Bader charges", "method": {"name": "r²SCAN+rVV10, with Bader's analysis of the density", "program": "our DFT code", "known_error": "In our tests on over 100 crystals, our DFT code's and VASP's mean charges of an element differed by 0.01 e in the median, and by about 0.3 e at most, in perchlorates, where our DFT code's match a calculation with all the electrons."}, "notes": ["A Bader charge is not an oxidation state: in a salt it's usually smaller, and in an alloy it also counts how the atoms share the space.", "Our own script averages the atoms' charges, and gives any maximum of the density on a bond between two like atoms of a non-metal or metalloid to those atoms.", "Electrons between the atoms, as in an electride, count as an atom's unless the density has a maximum there.", "The values leave out spin–orbit coupling."], "structure": {"origin_choice": 2, "cell": {"a": 4.221, "c": 8.53}, "sites": [["La", "2c", 0.25, 0.25, 0.2801], ["Au", "2a", 0.75, 0.25, 0], ["Se", "2c", 0.25, 0.25, 0.6412]], "relaxed_in": "r²SCAN+rVV10", "starting_structure": "a calculated one from the Alexandria database"}, "values": {"mean_charges_e": {"La": 1.78, "Au": -0.56, "Se": -1.22}, "mean_basin_volumes_Å3": {"La": 20.6, "Au": 24.9, "Se": 30.4}}, "ground_state": {"method": "r²SCAN+rVV10", "program": "our DFT code", "energy_above_hull_meV_per_atom": 66, "magnetic_order": "none"}, "run_times": {"this_property": ["Our DFT code, r²SCAN+rVV10 single point with Bader charges (6 atoms, 576 k-points): 20 s on 4 vCPUs (AMD EPYC)."]}}